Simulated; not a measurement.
{"formula": "MgRuSb", "space_group": "P4/nmm", "property": "plasma frequency and Fermi velocity", "method": {"name": "r²SCAN", "program": "The DFT code and BoltzTraP2 26.3.1", "known_error": "In our tests on 28 metals, its plasma frequencies missed the measured ones by 13% in the median and were mostly too high, most of all in the magnets Fe and FeSn, at 1.7 and 2.6 times the measured."}, "notes": ["BoltzTraP2 interpolated the bands from 168 irreducible k-points. The sums over the Fermi surface are at 300 K, without spin–orbit coupling. The plasma frequency is Drude's, unscreened. All electrons are taken to have one mean free path λ, which isn't calculated. Correlations that make electrons heavier are left out."], "values": {"plasma_frequency_eV": 3.7, "rms_fermi_velocity_1e5_m_per_s": 4.03, "resistivity_times_mean_free_path_1e-16_ohm_m2": 15.7, "lowest_plasma_frequency_eV": 2.47, "highest_plasma_frequency_eV": 4.18, "resistivity_times_mean_free_path_along_best_axis_1e-16_ohm_m2": 12.9, "resistivity_times_mean_free_path_along_worst_axis_1e-16_ohm_m2": 28.2}, "structure": {"origin_choice": 2, "cell": {"a": 4.357, "c": 6.179}, "sites": [["Mg", "2c", 0.25, 0.25, 0.278], ["Ru", "2a", 0.75, 0.25, 0], ["Sb", "2c", 0.25, 0.25, 0.7512]], "relaxed_in": "r²SCAN", "starting_structure": "a calculated one from the Alexandria database"}, "ground_state": {"method": "r²SCAN", "program": "dft", "energy_above_hull_meV_per_atom": 0, "magnetic_order": "none"}, "notes_on_the_results": {"notes": ["The plasma frequency is 4.18 eV in the ab plane and 2.47 along c, with a root mean square of 3.70. On their own k-mesh, these sums have 0.63 states per eV and atom at the Fermi level.", "The resistivity times λ is 12.9 × 10⁻¹⁶ Ω m² in the ab plane and 28.2 along c, with a harmonic mean of 15.7."]}, "run_times": {"this_property": ["r²SCAN single point with band energies, 2 runs (6 atoms, 392 k-points): 10 s (bands at 168 k-points) and 11 s (bands at 75 k-points) on 4 vCPUs (AMD EPYC).", "r²SCAN single point with band energies (6 atoms, 392 k-points, bands at 320 k-points): 9 s on 16 vCPUs (AMD EPYC).", "BoltzTraP2, band interpolation and Boltzmann transport, 2 runs (6 atoms): 3 s (2 bands, 75 irreducible k-points) and 4 s (3 bands, 168 irreducible k-points) on 4 vCPUs (AMD EPYC).", "Together these used 4.3 vCPU-minutes."]}}